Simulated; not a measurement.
{"formula": "NHS2O4F2", "space_group": "P2_1", "property": "effective masses", "method": {"name": "r²SCAN+rVV10 without spin–orbit coupling or phonons, as the bare bands' conductivity masses, averaged over each edge's carriers at 300 K", "program": "The DFT code and BoltzTraP2 26.3.1"}, "notes": ["A carrier's mass is the harmonic mean over directions.", "The distance to the next band is the least at one k-point, among the states within 0.1 eV of the edge.", "A density-of-states mass gives the effective density of states at 300 K, and can lie under the conductivity mass where a band isn't parabolic.", "Values are capped at 50 mₑ. A heavier mass is only rough, and the interpolation's noise can make it far too light.", "Coordinates of k are in the reciprocal axes of the conventional cell.", "The remaining notes are on the crystal's structure and ground state.", "In a crystal of molecules, the gap in r²SCAN+rVV10 was typically 35 to 45% narrower than by G₀W₀ in our tests."], "caution": "Some of these results are doubtful; see the notes after them.", "structure": {"cell": {"a": 5.163, "b": 7.558, "c": 6.626, "beta": 102.97}, "sites": [["N", "2a", 0.1475, 0, 0.2422], ["H", "2a", 0.0483, 0.4629, 0.781], ["S", "2a", 0.2214, 0.1918, 0.3605], ["S", "2a", 0.3252, 0.9075, 0.0977], ["O", "2a", 0.0038, 0.236, 0.4477], ["O", "2a", 0.2156, 0.739, 0.0395], ["O", "2a", 0.3374, 0.3088, 0.2392], ["O", "2a", 0.4033, 0.4353, 0.8067], ["F", "2a", 0.2645, 0.0255, 0.9008], ["F", "2a", 0.4523, 0.1295, 0.5398]], "relaxed_in": "r²SCAN+rVV10", "starting_structure": "a calculated one from the Materials Project"}, "values": {"electron_mass_mₑ": 0.71, "electron_masses_by_direction_mₑ": {"at 2° from [10−1]": 0.69, "at 13° from [101]": 0.71, "along b": 0.74}, "electron_density_of_states_mass_mₑ": 0.7, "effective_density_of_conduction_states_at_300_K_per_cm3": 1.5e+19, "conduction_bottom_at": "Γ", "distance_to_the_next_conduction_band_eV": 0.96, "hole_mass_mₑ": 17, "hole_masses_by_direction_mₑ": {"along b": 11, "along [10−1]": 16, "at 14° from [101]": "over 50"}, "hole_density_of_states_mass_mₑ": 13, "effective_density_of_valence_states_at_300_K_per_cm3": 1.2e+21, "valence_top_at": "zone-boundary point k = (0.5, 0, 0)", "distance_to_the_next_valence_band_eV": 0.0}, "ground_state": {"method": "r²SCAN+rVV10", "program": "dft", "energy_above_hull_meV_per_atom": 75, "magnetic_order": "none"}, "notes_on_the_results": {"notes": ["Holes, whose edge lies at the zone-boundary point k = (0.5, 0, 0): 10.9 mₑ along b, 16.1 along [10−1] and 54 at 14° from [101], with a harmonic mean of 17.5. Their density-of-states mass, with all bands and valleys, is 12.9 mₑ. At the edge's own wavevector, the next band lies 0.22 eV lower. Among the states within 0.1 eV of the edge, that vertical distance falls to zero."], "on_the_method": {"known_error": "We have no test on crystals of molecules or on bands as narrow as its holes', whose masses depend strongly on the functional, and whose real carriers often hop as small polarons."}}, "run_times": {"this_property": ["r²SCAN+rVV10 single point with band energies, 5 runs (20 atoms, 45 k-points): from 11 s (bands at 136 k-points) to 44 s (bands at 320 k-points) on 16 vCPUs, summing to 1.9 min.", "BoltzTraP2, band interpolation and Boltzmann transport (20 atoms, 5 bands, 420 irreducible k-points): 8 s on 4 vCPUs (AMD EPYC).", "Together these used 31 vCPU-minutes."]}}